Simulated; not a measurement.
{"material": "amorphous Ge₅₃Zr₂₆Ti₁₆Pb₅ oxide", "family": "optical oxide films and glasses", "design": {"base": "Ge", "second": "Zr", "second_percent": 26, "third": "Ti", "third_percent": 16, "fourth": "Pb", "fourth_percent": 5}, "nominal_atomic_percent": {"Ge": 17.97, "O": 66.1, "Pb": 1.69, "Ti": 5.42, "Zr": 8.81}, "method": "One cell of this glass, which learned potentials quenched from the melt and DFT then relaxed. One cell's values scatter about the glass's. Springs kept the hot anions from pairing. So fast a quench leaves more disorder than a real glass has, and the composition may really crystallise or unmix. VASP then calculated the cells in r²SCAN+rVV10 at one k-point, without spin. A cell counts as relaxed if no force is over 0.15 eV/Å. A learned potential proposes how the ions follow a strain or a field, and directions in which it slides are pinned. That can leave one cell's modulus a fifth too high. The moduli are Voigt's averages, an upper bound. Neighbours are counted within 1.32 times the cation's usual distance to its three nearest anions, and their means are over the cations. The mean bond length averages each kind of bond's median. The formation energy is from the elements' crystals and molecules, whose runs had their own cutoff and k-meshes, with no correction. The electrons' responses are plain r²SCAN's. The spectrum is of independent electrons on a finer mesh, with the empty bands raised by HSE06's shift. Tauc's line is fitted where α is 30,000 to 200,000 per cm, and no gap is given where it ends well below the cells' lowest transitions. The index is at 633 nm, from ε∞ in a finite field, with that spectrum's dispersion.", "check_against_measurements": {"summary": "Against measurements on dense films and bulk glasses of oxides and oxynitrides, this method's mean error, and its root-mean-square error in a change, were: density 1% low and 5% (45 cases); Young's modulus 18% low and 21% (29 cases); index 1% high and 3% (34 cases); dielectric constant κ 3% low and 37% (76 cases); Tauc gap 13% low and 23% (31 cases, and 1 with no value). Over amorphous materials of all sorts, they were 1% high and 2% for 50 bond lengths, and 1% high and 13% for 53 coordination numbers. No formation energy or thermal conductivity was compared.", "properties": {"density": {"bar": "met", "least_change_taken_as_resolved": "12%"}, "Young's modulus": {"bar": "missed, with an error in a change of 21% (23% among films), against a bar of 11% and 64% for predicting no change", "least_change_taken_as_resolved": "26%"}, "refractive index": {"bar": "missed, with an error in a change of 4.1% among films, against a bar of 3.5% and 19% for predicting no change", "least_change_taken_as_resolved": "7%"}, "dielectric constant κ": {"bar": "missed, with an error in a change of 37% (45% among films), against a bar of 15% and 90% for predicting no change", "least_change_taken_as_resolved": "57%"}, "Tauc gap": {"bar": "missed, with an error in a change of 23%, against a bar of 9% and 39% for predicting no change", "least_change_taken_as_resolved": "26%"}, "mean bond length": {"bar": "missed, with an error in a change of 2.7% among films, against a bar of 2% and 22% for predicting no change", "least_change_taken_as_resolved": "4%"}, "mean coordination number": {"bar": "missed, with an error in a change of 13% (15% among films), against a bar of 10% and 69% for predicting no change", "least_change_taken_as_resolved": "17%"}}}, "atoms_in_the_cell": {"Ge": 18, "O": 66, "Pb": 2, "Ti": 5, "Zr": 9}, "density_g_per_cm3": 4.2, "youngs_modulus_gpa": 53.063, "mean_coordination": 4.824, "mean_bond_length_angstrom": 1.964, "formation_energy_ev_per_atom": -2.433, "static_dielectric_constant": 13.065, "refractive_index": 1.846, "tauc_gap_ev": 4.836, "bulk_modulus_gpa": 39.726, "shear_modulus_gpa": 20.771, "electronic_dielectric_constant": 3.305, "hse06_gap_between_levels_at_gamma_ev": 4.942, "failures": [], "structure_from_the_learned_potential": {"cubic_cell_side_angstrom": 11.506, "positions_angstrom": {"Ge": [[8.538, 10.869, 11.018], [3.181, 3.34, 4.861], [0.489, 1.18, 7.61], [10.947, 0.767, 0.159], [0.029, 2.707, 5.196], [9.324, 6.359, 3.712], [7.871, 5.377, 1.24], [2.237, 9.004, 3.593], [8.392, 2.298, 0.284], [0.463, 7.066, 5.171], [9.869, 1.786, 2.943], [7.33, 6.013, 6.113], [2.862, 5.364, 10.886], [4.927, 8.759, 1.867], [5.026, 6.182, 8.649], [2.869, 10.946, 1.384], [4.933, 1.166, 3.877], [3.107, 0.151, 8.667]], "O": [[0.4, 1.116, 5.842], [10.308, 10.707, 11.175], [9.112, 1.202, 4.368], [6.29, 10.352, 6.622], [0.948, 1.331, 11.071], [3.499, 8.163, 2.692], [3.52, 1.564, 9.62], [7.534, 10.405, 4.101], [4.032, 10.462, 9.522], [7.893, 0.563, 0.67], [5.028, 7.886, 9.219], [2.066, 8.547, 8.79], [4.046, 3.523, 6.366], [7.266, 8.006, 5.813], [1.955, 10.561, 2.825], [8.734, 2.708, 1.982], [1.849, 6.198, 5.934], [7.513, 8.572, 8.663], [0.384, 8.223, 6.474], [6.821, 4.262, 6.065], [6.233, 5.059, 1.8], [3.71, 0.428, 7.059], [4.61, 10.469, 1.473], [8.361, 11.348, 9.349], [4.525, 5.307, 10.253], [10.38, 1.074, 8.222], [5.94, 1.453, 5.309], [2.915, 4.244, 0.782], [2.671, 9.327, 5.269], [3.763, 4.308, 3.558], [5.656, 3.347, 8.414], [2.069, 4.211, 9.822], [3.344, 6.06, 7.986], [5.013, 2.952, 11.466], [5.017, 8.156, 0.212], [5.866, 6.55, 7.06], [2.394, 6.965, 11.122], [11.188, 2.826, 3.513], [1.355, 2.64, 7.951], [10.286, 3.455, 6.138], [0.088, 5.234, 7.907], [0.915, 7.866, 3.654], [7.544, 9.514, 11.327], [7.744, 5.962, 4.376], [9.152, 10.548, 6.489], [3.173, 1.128, 1.042], [10.706, 5.95, 4.707], [7.84, 6.801, 0.288], [9.089, 3.539, 8.688], [7.367, 2.135, 10.216], [7.581, 1.664, 7.249], [8.808, 5.976, 7.05], [7.974, 4.085, 0.015], [3.281, 1.695, 4.266], [5.524, 2.055, 2.523], [9.225, 8.092, 3.506], [9.899, 1.994, 10.927], [2.261, 9.94, 0.115], [6.288, 8.28, 2.796], [9.304, 5.438, 2.231], [4.377, 8.724, 6.888], [6.683, 5.863, 9.455], [1.382, 11.371, 8.373], [1.526, 3.678, 5.44], [4.731, 10.95, 3.993], [10.792, 0.708, 1.897]], "Pb": [[5.483, 0.563, 11.179], [9.851, 9.513, 8.176]], "Ti": [[8.696, 1.689, 8.7], [7.57, 8.687, 4.036], [5.924, 2.915, 6.68], [9.924, 4.596, 7.498], [6.276, 8.628, 7.324]], "Zr": [[4.366, 10.514, 5.902], [2.549, 2.445, 11.061], [6.781, 7.852, 10.514], [3.224, 8.701, 10.378], [2.441, 7.919, 7.017], [7.929, 0.201, 5.642], [6.274, 3.943, 10.156], [1.879, 4.527, 7.576], [4.74, 3.805, 1.891]]}}, "structure_relaxed_by_dft": {"cubic_cell_side_angstrom": 11.491, "positions_angstrom": {"Ge": [[8.483, 10.838, 11.017], [3.19, 3.152, 4.901], [0.521, 1.146, 7.642], [10.931, 0.697, 0.09], [0.016, 2.644, 5.192], [9.28, 6.363, 3.711], [7.8, 5.364, 1.271], [2.182, 9.066, 3.6], [8.393, 2.303, 0.286], [0.449, 7.063, 5.155], [9.948, 1.763, 2.906], [7.296, 6.028, 6.105], [2.859, 5.377, 10.887], [4.897, 8.89, 1.89], [4.991, 6.196, 8.625], [2.778, 11.066, 1.389], [5.033, 1.062, 3.827], [3.173, 0.159, 8.666]], "O": [[0.416, 1.071, 5.871], [10.249, 10.619, 11.155], [9.266, 1.208, 4.391], [6.287, 10.354, 6.541], [0.913, 1.227, 10.873], [3.477, 8.264, 2.714], [3.554, 1.556, 9.661], [7.609, 10.5, 4.021], [4.07, 10.436, 9.529], [7.891, 0.571, 0.686], [4.947, 7.877, 9.238], [2.051, 8.513, 8.799], [4.077, 3.462, 6.372], [7.253, 8.012, 5.774], [1.903, 10.638, 2.853], [8.794, 2.693, 1.981], [1.833, 6.183, 5.903], [7.445, 8.589, 8.652], [0.378, 8.21, 6.479], [6.821, 4.259, 6.132], [6.184, 4.982, 1.849], [3.866, 0.509, 7.109], [4.531, 10.595, 1.462], [8.325, 11.328, 9.344], [4.507, 5.29, 10.214], [10.393, 1.005, 8.247], [6.046, 1.466, 5.23], [2.891, 4.201, 0.745], [2.632, 9.367, 5.284], [3.721, 4.077, 3.549], [5.666, 3.26, 8.419], [2.029, 4.276, 9.785], [3.321, 6.046, 7.938], [5.068, 2.961, 11.427], [4.961, 8.248, 0.239], [5.823, 6.578, 7.028], [2.409, 6.98, 11.161], [11.284, 2.785, 3.483], [1.387, 2.597, 8.046], [10.266, 3.434, 6.114], [0.081, 5.202, 7.864], [0.881, 7.899, 3.648], [7.457, 9.511, 11.339], [7.717, 5.903, 4.373], [9.137, 10.488, 6.48], [3.011, 1.285, 1.075], [10.666, 5.949, 4.704], [7.696, 6.791, 0.32], [9.099, 3.535, 8.674], [7.391, 2.141, 10.185], [7.622, 1.644, 7.242], [8.785, 5.987, 7.043], [7.967, 4.085, 0.03], [3.371, 1.473, 4.381], [5.511, 1.928, 2.419], [9.186, 8.103, 3.512], [9.886, 1.96, 10.883], [2.191, 10.037, 0.115], [6.275, 8.369, 2.787], [9.268, 5.464, 2.213], [4.352, 8.776, 6.9], [6.662, 5.872, 9.402], [1.471, 11.302, 8.307], [1.549, 3.57, 5.491], [4.866, 10.819, 3.981], [10.857, 0.687, 1.838]], "Pb": [[5.489, 0.593, 11.142], [9.802, 9.5, 8.215]], "Ti": [[8.717, 1.683, 8.715], [7.559, 8.775, 4.025], [5.947, 2.867, 6.687], [9.897, 4.593, 7.461], [6.249, 8.658, 7.28]], "Zr": [[4.326, 10.542, 5.879], [2.422, 2.463, 10.953], [6.693, 7.859, 10.508], [3.165, 8.74, 10.408], [2.417, 7.915, 7.012], [7.993, 0.23, 5.618], [6.289, 3.957, 10.124], [1.876, 4.507, 7.558], [4.696, 3.703, 1.851]]}}, "run_times": ["melt and quench on the learned potential PET-MAD-S 1.6 (with VASP's single points, to correct its pressure), 6 runs (100 to 101 atoms): 8,099 to 10,100 s each on 4 vCPUs (AMD EPYC).", "r²SCAN+rVV10 relaxation in VASP, 6 runs (100 to 101 atoms): 725 to 3,353 s each on 16 vCPUs (AMD EPYC, Intel Xeon).", "r²SCAN response to a field in VASP, 4 runs (100 to 101 atoms): 1,702 to 4,806 s each on 16 vCPUs (AMD EPYC, Intel Xeon).", "r²SCAN+rVV10 force constants in VASP, 4 runs (100 to 101 atoms): 1,201 to 2,328 s each on 16 vCPUs (AMD EPYC, Intel Xeon).", "r²SCAN+rVV10 elastic constants in VASP, 6 runs (100 to 101 atoms): 1,794 to 3,879 s each on 16 vCPUs (AMD EPYC).", "HSE06 levels in VASP, 4 runs (100 to 101 atoms): 204 to 621 s each on 16 vCPUs (AMD EPYC).", "r²SCAN optical spectrum in VASP, 4 runs (100 to 101 atoms): 1,023 to 1,403 s each on 16 vCPUs (AMD EPYC, Intel Xeon)."]}